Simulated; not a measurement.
{"formula": "C14H40Si6", "space_group": "P-1", "property": "relaxed structure and formation energy", "method": {"name": "r²SCAN+rVV10", "program": "dft", "known_error": "On molecular and organic crystals with hydrogen in our tests, none with a Hubbard U, it put 14 formation energies 0.1 eV per atom below their measured enthalpies, and made volumes 5% too small, on average. Its competing phases and elements may have used any of our builds. Put on one zero, their energies agreed within 0.13 meV per atom in nine of ten, but about one magnetic run in fifty ended in another state."}, "notes": ["The hull is built from a list of measured and predicted phases of these elements, in the same method. Most of those were relaxed by a learned potential and then loosely by DFT, which in a few left the potential's cell as it was.", "The formation energy leaves out zero-point energy, which matters with so much hydrogen.", "The cohesive energy is relative to free atoms, and not to free molecules.", "An organic compound can lie far above the hull and still keep, since its bonds change only over high barriers.", "The groups are judged by their atoms' distances, and leave out bonds to metals.", "A label such as Si1 counts that element's sites, in the structure's order.", "The formation energy is relative to diamond Si, graphite and H₂ molecules.", "Our list of phases has no other structure of this formula, so none was compared.", "In a crystal of molecules, the gap in r²SCAN+rVV10 was typically 35 to 45% narrower than by G₀W₀ in our tests."], "values": {"formation_energy_eV_per_atom": -0.206, "energy_above_hull_meV_per_atom": 52, "cohesive_energy_eV_per_atom": 4.04, "band_gap_eV": 5.18, "gap_is_direct": true, "least_direct_gap_eV": 5.18, "density_g_per_cm3": 1.14, "volume_Å3_per_atom": 9.13, "magnetic_order": "none", "covalent_groups_of_non_metals_per_formula_unit": {"C14H40Si6": 1}, "dimensions_of_bonding": 0, "is_polar": false, "nearest_neighbours_Å": {"C–H": 1.09, "Si–H": 1.49, "Si–C": 1.87}, "neighbours": {"Si1": "4 C (1 at 1.87, 1 at 1.88 and 2 at 1.91 Å) [SiC₄ tetrahedron, angles 94 to 115°]", "Si2 and Si3": "1 H at 1.49 Å and 3 C at 1.87 to 1.88 Å [SiHC₃ tetrahedron, angles 106 to 115°]", "C1, C2, C4, C5, C6 and C7": "3 H at 1.09 Å and 1 Si at 1.87 to 1.88 Å", "C3": "4 Si (2 at 1.87 and 2 at 1.91 Å)", "H1, H2, H3, H4, H6, H7, H8, H9, H10, H11, H12, H14, H15, H16, H17, H18, H19 and H20": "1 C at 1.09 Å", "H5 and H13": "1 Si at 1.49 Å"}, "shortest_distances_of_other_pairs_Å": {"Si–Si": 2.61}, "lowest_mixture_of_other_formulas": [{"formula": "CH4", "space_group": "I-43m", "share_of_atoms": 0.833, "formation_energy_eV_per_atom": -0.258, "structure_is_from": "the Materials Project"}, {"formula": "SiC", "space_group": "P6_3mc", "share_of_atoms": 0.133, "formation_energy_eV_per_atom": -0.324, "structure_is_from": "the Materials Project"}, {"formula": "Si", "share_of_atoms": 0.033}], "energy_above_that_mixture_meV_per_atom": 52}, "structure": {"cell": {"a": 8.38, "b": 8.236, "c": 9.02, "alpha": 103.08, "beta": 92.23, "gamma": 114.08}, "sites": [["Si", "2i", 0.078, 0.109, 0.4148], ["Si", "2i", 0.1029, 0.3147, 0.7642], ["Si", "2i", 0.3372, 0.1045, 0.6728], ["C", "2i", 0.0335, 0.3036, 0.3818], ["C", "2i", 0.0985, 0.291, 0.9665], ["C", "2i", 0.1257, 0.1213, 0.6267], ["C", "2i", 0.2586, 0.1046, 0.2995], ["C", "2i", 0.2825, 0.5486, 0.7759], ["C", "2i", 0.3678, 0.0612, 0.8651], ["C", "2i", 0.4611, 0.6849, 0.3344], ["H", "2i", 0.0023, 0.1559, 0.9729], ["H", "2i", 0.0078, 0.7205, 0.7405], ["H", "2i", 0.0647, 0.3957, 0.0375], ["H", "2i", 0.0675, 0.6747, 0.5551], ["H", "2i", 0.0681, 0.6827, 0.285], ["H", "2i", 0.1549, 0.4315, 0.4152], ["H", "2i", 0.2274, 0.3121, 0.0192], ["H", "2i", 0.2174, 0.0916, 0.1793], ["H", "2i", 0.2558, 0.6539, 0.8543], ["H", "2i", 0.2471, 0.9607, 0.8917], ["H", "2i", 0.2956, -0.0071, 0.3033], ["H", "2i", 0.294, 0.5819, 0.6652], ["H", "2i", 0.3365, 0.9446, 0.5549], ["H", "2i", 0.3537, 0.7231, 0.3648], ["H", "2i", 0.3771, 0.2347, 0.34], ["H", "2i", 0.4109, 0.5611, 0.8214], ["H", "2i", 0.4149, 0.1878, 0.9583], ["H", "2i", 0.4675, 0.0076, 0.8662], ["H", "2i", 0.4141, 0.5831, 0.2225], ["H", "2i", 0.4843, 0.6173, 0.4185]], "relaxed_in": "r²SCAN+rVV10", "before_relaxation": {"source": "a measured one from the Crystallography Open Database", "space_group": "P-1", "cell": {"a": 8.512, "b": 8.569, "c": 9.253, "alpha": 104.55, "beta": 91.47, "gamma": 114.49}, "sites": [["Si", "2i", 0.0791, 0.1075, 0.4191], ["Si", "2i", 0.0977, 0.3075, 0.7631], ["Si", "2i", 0.3332, 0.1056, 0.6743], ["C", "2i", 0.0343, 0.2956, 0.3893], ["C", "2i", 0.0877, 0.2878, 0.9604], ["C", "2i", 0.1234, 0.1184, 0.6248], ["C", "2i", 0.2587, 0.1071, 0.309], ["C", "2i", 0.2753, 0.5383, 0.7804], ["C", "2i", 0.3583, 0.0656, 0.8608], ["C", "2i", 0.466, 0.6886, 0.3276], ["H", "2i", 0.0079, 0.1651, 0.9574], ["H", "2i", 0.0104, 0.7325, 0.7172], ["H", "2i", 0.0455, 0.3711, 0.019], ["H", "2i", 0.0525, 0.6896, 0.5481], ["H", "2i", 0.058, 0.703, 0.302], ["H", "2i", 0.1426, 0.4068, 0.4179], ["H", "2i", 0.2045, 0.317, 0.008], ["H", "2i", 0.2229, 0.0929, 0.2032], ["H", "2i", 0.2389, 0.6289, 0.8341], ["H", "2i", 0.2469, 0.976, 0.8752], ["H", "2i", 0.2847, 0.0076, 0.3154], ["H", "2i", 0.2963, 0.5511, 0.6794], ["H", "2i", 0.342, 0.975, 0.584], ["H", "2i", 0.3619, 0.7076, 0.3108], ["H", "2i", 0.3631, 0.2205, 0.3504], ["H", "2i", 0.3829, 0.5546, 0.8365], ["H", "2i", 0.3935, 0.1778, 0.9415], ["H", "2i", 0.4477, 0.0219, 0.8637], ["H", "2i", 0.4594, 0.5856, 0.2474], ["H", "2i", 0.4722, 0.6655, 0.4256]]}}, "measured": ["Measured at 173 K: a = 8.512 Å, b = 8.569 Å, c = 9.253 Å, α = 104.55°, β = 91.47° and γ = 114.49° (Journal of the American Chemical Society, 2009; COD 4105210). The relaxed volume is 6.9% smaller. In the measured cell, the relaxed fractional coordinates put every atom but H within 0.12 Å of its measured place, and every H within 0.50 Å. A measured place of H is often rough, above all where it was found with X-rays, which hardly see H and put it too near the atom that it is bonded to."], "notes_on_the_results": {"notes": ["DFT reaches this structure both by itself and after a learned potential has taken the relaxation's first steps. No distortion of lower symmetry was looked for, except any that an order of spins or orbitals brings, so the crystal may be unstable against one.", "Its volume ends 7% smaller than in the measured structure from which it began. The calculation leaves out thermal and zero-point expansion.", "Through its 4 C, Si1 shares an edge with 1 Si, and corners with 4 Si (Si–C–Si 112 to 115°). Through their 3 C, Si2 and Si3 each share corners with 3 Si (Si–C–Si 112 to 115°).", "The strongest bonds, judged by their lengths, form separate Si₆C₁₄H₄₀ groups, and the shortest contact between those is H–H at 2.26 Å. Between atoms other than H it is C–C at 3.69 Å.", "No moments survive from a start with parallel spins.", "The band gap is direct, at Γ."]}, "run_times": {"relaxation_and_ground_state": ["The learned potential PET-MAD, first guess at the structure, which DFT may not use (60 atoms): 49 s on 4 vCPUs (AMD EPYC).", "r²SCAN+rVV10 single point, 2 runs (60 atoms, 18 k-points, spin-polarised): 9 to 10 s each on 16 vCPUs (AMD EPYC).", "r²SCAN+rVV10 relaxation, 3 runs (60 atoms): from 15 s (12 k-points, 10 steps) to 25 s (18 k-points, 10 steps) on 16 vCPUs (AMD EPYC), summing to 60 s.", "r²SCAN+rVV10 single point with band energies, 2 runs (60 atoms, 18 k-points): 19 s (bands at 15 k-points) and 23 s (bands at 106 k-points) on 16 vCPUs.", "Together these used 36 vCPU-minutes."]}}